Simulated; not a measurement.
{"formula": "HfMo2", "space_group": "Fd-3m", "property": "barrier to an atom's migration", "of": {"atom": "Mo", "mechanism": "vacancy", "path": "the easiest"}, "method": {"name": "r²SCAN in a supercell, on paths from nudged elastic bands in the learned potential PET-MAD", "program": "The DFT code, with UPET 0.3.1 and ASE 3.30 for the paths", "known_error": "For vacancies in eight pure metals in our tests, plain r²SCAN missed measured barriers by 0.12 eV on average."}, "notes": ["The barrier is the least energy, above the lowest form of one isolated vacancy, at which the hops that were found join into an endless path. The energy to make the vacancy, its binding to other defects, and zero-point motion are left out.", "The supercell has 48 atoms and repeats every 10.7 Å, with the crystal's lattice held. The vacancy is neutral, since the crystal is a metal.", "The potential's own figures come from structures that the learned potential PET-MAD relaxed and DFT didn't. The potential was trained on r²SCAN.", "Only hops between Mo's own sites were tried, though in an alloy a path through another element's may be lower.", "The search follows a limited number of forms and hops, and can miss a lower path.", "Fixed settings of the search for hops, unless a run says otherwise: BFGS relaxes the defect's forms to 0.015 eV/Å or for 150 steps, whichever comes first. Each hop is first relaxed halfway along, in up to 5 of the roomiest ways past the atoms in between. Only hops that may bear on a barrier, and a few more, get a band, by one of those ways. Another way gets one only if its middle lies below that band's top, so a lower way can be missed. A band starts with 5 to 9 images between its ends, and has springs of 1 eV/Å² and the improved tangent. FIRE moves it to 0.3 eV/Å or for 25 steps, and then, with its top image climbing and looser limits for the others, to 0.04 eV/Å or for 80 steps. A band that passes a resting place is split there. A top image that hasn't settled is then moved on its own, by BFGS. A hop is given up if its ends relax to other places, if over 0.12 eV/Å is left on its top image, or if an atom jumps over 2.2 Å between images. In a larger cell BFGS relaxes each form and saddle to 0.01 eV/Å or for 110 steps, with a saddle kept from moving along its unstable mode, or along its band if none is found. It counts as lost there if its fastest atom's distance to one of its 4 nearest neighbours changes by over 0.3 Å. Any band still running 120 minutes into the search is stopped, and so is any relaxation at 180 minutes.", "Fixed settings of the denser bands in PET-MAD: up to 12 hops that still have no saddle, and may decide the easiest path or the barrier that was asked for, get such bands from two starts, and keep the lower. Those have 7 to 35 images between their ends, whatever number the run has set, and springs of 5 eV/Å². FIRE moves them whole for up to 250 steps, and only then do their top images climb, by BFGS. They are given up 220 minutes into the search, and in this potential the search's other two limits on time are 180 minutes longer than usual.", "Fixed settings of DFT's correction of a hop: it takes up to 10 quasi-Newton steps, which start from the potential's force constants and move no atom over 0.2 Å. They end once the next is predicted to change the energy by under 0.02 eV, or 0.06 after the last that is allowed, and that change is added. A saddle whose first forces reach 0.15 eV/Å (rms) is also tested by a step off it, if any step is left.", "The values leave out spin–orbit coupling."], "caution": "Some of these results are doubtful; see the notes after them.", "structure": {"origin_choice": 2, "cell": {"a": 7.551}, "sites": [["Hf", "8a", 0.125, 0.125, 0.125], ["Mo", "16d", 0.5, 0.5, 0.5]], "relaxed_in": "r²SCAN", "starting_structure": "a measured one from the Crystallography Open Database"}, "values": {"barrier_eV": 1.31, "path_crosses_the_crystal": "in all three directions", "hops_calculated_in_DFT": [{"between": "two Mo sites", "length_Å": 2.67, "direction": "along ⟨110⟩", "saddle_above_the_lowest_form_eV": 1.31}], "neighbours_of_the_moving_atom": {"at_the_limiting_saddle": "2 Mo at 2.47 Å and 3 Hf at 2.81 to 2.89 Å", "nearest_other_atom_there": "Mo at 3.33 Å", "nearest_Mo_there_had_they_not_moved": "2.44 Å", "nearest_Mo_when_it_is_on_its_lattice_site": "6 at 2.67 Å"}, "by_the_learned_potential_alone": {"barrier_without_size_correction_eV": 0.91, "energies_along_the_limiting_hop_without_size_correction_eV": [0.0, 0.4, 0.81, 0.91, 0.81, 0.39, 0.0], "limiting_hop_bows_by_Å": 0.2}}, "ground_state": {"method": "r²SCAN", "program": "dft", "energy_above_hull_meV_per_atom": 0, "magnetic_order": "none"}, "notes_on_the_results": {"notes": ["The barrier isn't corrected for the strain between the defect and its periodic copies, which is often worth 0.1 eV. The potential's correction, from a cell of 288 atoms (18.5 Å), wasn't applied, since the potential misses r²SCAN's energy for a form or saddle here by over 0.2 eV. The potential's own barrier is about the same in both cells, at 0.91 and 0.94 eV.", "On the potential's vacancy and saddle, r²SCAN found forces of 0.15 eV/Å (rms). Relaxing them in r²SCAN moved atoms by up to 0.07 Å. That took 1 step for the vacancy and 1 step for the saddle.", "In the supercell the potential has 0.91 eV for the saddle that limits its own easiest path, and on the same structures, with no atom moved, a second potential, PET-OMat, has 1.02 eV."]}, "run_times": {"this_property": ["The learned potential PET-MAD, relaxations and nudged elastic bands for a vacancy's hops, then single points of the smaller cell in PET-OMat (47 atoms, at least 1 path, minima and saddles relaxed again with 287 atoms): 57 s on 16 vCPUs (Intel Xeon).", "The learned potential PET-MAD, finite-difference Hessian to precondition DFT's steps, 2 runs (47 atoms): 27 s each on 4 vCPUs (Intel Xeon).", "r²SCAN single point, 4 runs (47 atoms, 4×4×4 k-mesh): 38 to 76 s each on 16 vCPUs (AMD EPYC), summing to 3.8 min.", "Together these used 79 vCPU-minutes."]}}